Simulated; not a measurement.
{"formula": "KNiPS4", "space_group": "P4_2/mnm", "property": "large polarons", "method": {"name": "r²SCAN+rVV10, by Fröhlich's model and Feynman's solution of it, from the band masses, the Born charges and the vibrations at Γ, with the response to a field in r²SCAN", "program": "dft", "known_error": "In our tests on six simple semiconductors and halides, the electrons' coupling lay within 20% of the value that follows from measurements in five (listed by Devreese, arXiv:cond-mat/0004497) and was half of it in CuCl (whose measured phonon we took from memory), and holes, edges of d or f bands and compounds of Pb, Bi or Po weren't tested."}, "notes": ["Masses are in electron masses, at the polar phonons' energy from each band edge, and α is the Fröhlich coupling. The model leaves out short-range forces, which can trap a carrier whatever its α.", "The remaining notes are on the crystal's structure and ground state.", "The gap in r²SCAN+rVV10 is typically 20 to 30% too narrow, by our tests."], "caution": "Some of these results are doubtful; see the notes after them.", "structure": {"cell": {"a": 8.243, "c": 10.558}, "sites": [["K", "4d", 0, 0.5, 0.25], ["Ni", "2a", 0, 0, 0], ["Ni", "2b", 0, 0, 0.5], ["P", "4f", 0.2495, 0.2495, 0], ["S", "8i", 0.2337, 0.4969, 0], ["S", "8j", 0.1354, 0.1354, 0.1463]], "relaxed_in": "r²SCAN+rVV10", "starting_structure": "a calculated one from the Materials Project"}, "values": {"electron_frohlich_coupling": 1.58, "electron_polaron_binding_meV": 43, "electron_polaron_mass_m_e": 1.4, "hole_frohlich_coupling": 3.97, "hole_polaron_binding_meV": 112, "hole_polaron_mass_m_e": null, "mean_longitudinal_polar_phonon_meV": 27}, "ground_state": {"method": "r²SCAN+rVV10", "program": "dft", "energy_above_hull_meV_per_atom": 19, "magnetic_order": "none"}, "notes_on_the_results": {"notes": ["ε∞ is 4.20 and ε₀ is 5.72, and 1/ε∞ − 1/ε₀, as a mean over directions, is 0.0629. The longitudinal polar modes that screen most lie between 13 and 76 meV. One mean stands for them only roughly.", "Electrons, at Γ: the conductivity mass is 1.0, and α uses ⟨√m⟩² = 1.1. Summed over the polar modes, α is 1.58, and with a mean phonon of 27 meV the length √(ħ/2mω) is 11.5 Å. The polaron is bound by 43.1 meV, and its mass is 1.4. With the band's anisotropy, the coupling adds to the polaron's mass, to first order, as α = 1.75 would in a round band. By direction and band, the masses run from about 0.71 to 3.4 or more, so one mass stands for them only roughly.", "Holes, at M: the conductivity mass is 5.4, and α uses ⟨√m⟩² = 6.8, over 2 bands. Summed over the polar modes, α is 3.97, and with a mean phonon of 27 meV the length √(ħ/2mω) is 4.6 Å. The polaron is bound by 112 meV, and its mass is 15. With the band's anisotropy, the coupling adds to the polaron's mass, to first order, as α = 4.39 would in a round band. The bands' mixing, which is left out, would make the polaron heavier. By direction and band, the masses run from about 1.9 to 34 or more, so one mass stands for them only roughly. So heavy a carrier, with so short a length, may really be a small polaron, which this model doesn't describe. The band is no ellipsoid, and by a rough estimate its warping could change the polaron's mass by over a fifth. So the polaron's mass counts as no value. At Γ the valence bands are within 0.03 eV of this edge, which a parabola with that conductivity mass wouldn't be, so the holes' values are rough.", "Each band within 0.12 eV of an edge is calculated out to 0.4 Å⁻¹ from it, and interpolated smoothly between the calculated directions. The conductivity mass is from the carriers' mean squared speed in those bands, by Boltzmann's weights. Their kT is set to two fifths of the phonons' energy, so that a parabolic band's current would be carried at that energy.", "For the coupling and the range of masses, a band is taken as a parabola in each direction, which understates α and the polaron's mass where it flattens further out. Where it doesn't reach the phonons' energy, the parabola is fitted where it comes nearest to that, and is rough. In the coupling, a split-off band counts by its Boltzmann factor at 300 K, or is left out if it's over 0.04 eV away and flat in some direction. A polaron's mass is the conductivity mass times the factor that Feynman's whole solution gives for the ellipsoid that best fits its band.", "With so narrow a calculated gap, ε∞ and a light band's mass can be far off, and the polarons' values with them."]}, "run_times": {"this_property": ["r²SCAN+rVV10 finite-difference Γ-point phonons with their ground state (28 atoms, 36 k-points): 6.0 min on 16 vCPUs (Intel Xeon).", "r²SCAN DFPT permittivity and Born charges with their ground state (28 atoms, 36 k-points, further k-points of its own for the field's response): 36 s on 16 vCPUs (AMD EPYC).", "r²SCAN+rVV10 single point with band energies, 2 runs (28 atoms, 3×3×3 k-mesh, bands at 49 k-points): 17 to 22 s each on 16 vCPUs.", "Together these used 1.9 vCPU-hours."]}}